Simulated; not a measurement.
{"formula": "V2CrIr2CuAl2", "space_group": "P-4m2", "property": "relaxed structure and formation energy", "method": {"name": "r²SCAN", "program": "dft", "known_error": "On magnetic metals in our tests, it missed measured formation enthalpies by 0.08 eV per atom and volumes by 2% on average. Its competing phases and elements may have used any of our builds. Put on one zero, their energies agreed within 0.13 meV per atom in nine of ten, but about one magnetic run in fifty ended in another state."}, "notes": ["A learned potential took the relaxation's first steps, and DFT finished it. No distortion of lower symmetry was looked for, except any that an order of spins or orbitals brings, so the crystal may be unstable against one.", "The values with spin–orbit coupling rest on a further run, with no atom moved and the spins started along c. All the others leave it out.", "The hull is built from a list of measured and predicted phases of these elements, in the same method. Most of those were relaxed by a learned potential and then loosely by DFT, which in a few left the potential's cell as it was.", "In our tests the cohesive energies of 22 transition metals missed by 0.4 eV per atom on average, and a compound carries its elements' errors in proportion.", "The states at the Fermi level are averaged over about 0.1 eV.", "A label such as Ir1 counts that element's sites, in the structure's order.", "Our list of phases has no other structure of this formula, so none was compared.", "r²SCAN puts the magnetic metals Cr, Fe and Co too low in energy beside many of their compounds, so one that has been made can seem unstable, most of all where that element is among its competing phases. In our tests, the formation energies of CoSb, Co₂P, Zr₂Co, HfCo₂, FeGe, FeSi and Cr₃Si lay about 0.1 to 0.2 eV per atom above measured ones, but those of Pt's alloys with Cr or Fe (CrPt₃, FePt, FePt₃ and Fe₃Pt) lay about as far below.", "r²SCAN can give a metal moments that are too large, or that the real one lacks, and can choose the wrong order."], "structure": {"cell": {"a": 4.192, "c": 6.04}, "sites": [["V", "2g", 0, 0.5, 0.2375], ["Cr", "1a", 0, 0, 0], ["Ir", "1b", 0.5, 0.5, 0], ["Ir", "1d", 0, 0, 0.5], ["Cu", "1c", 0.5, 0.5, 0.5], ["Al", "2g", 0, 0.5, 0.7407]], "relaxed_in": "r²SCAN", "before_relaxation": {"source": "a calculated one from the Open Quantum Materials Database", "space_group": "P-4m2", "cell": {"a": 4.197, "c": 6.042}, "sites": [["V", "2g", 0, 0.5, 0.2328], ["Cr", "1a", 0, 0, 0], ["Ir", "1b", 0.5, 0.5, 0], ["Ir", "1d", 0, 0, 0.5], ["Cu", "1c", 0.5, 0.5, 0.5], ["Al", "2g", 0, 0.5, 0.742]]}}, "values": {"formation_energy_eV_per_atom": -0.539, "energy_above_hull_meV_per_atom": 62, "cohesive_energy_eV_per_atom": 5.31, "band_gap_eV": 0.0, "states_at_fermi_level_per_eV_per_atom": 0.39, "unenhanced_sommerfeld_coefficient_mJ_per_K2_per_mol_of_atoms": 0.92, "density_g_per_cm3": 10.26, "volume_Å3_per_atom": 13.27, "magnetic_order": "antiferromagnetic", "kind_of_order_is_decided_in_this_method": true, "net_moment_μB_per_formula_unit": 0.0, "formation_energy_with_spin_orbit_eV_per_atom": -0.536, "band_gap_with_spin_orbit_eV": 0.0, "states_at_fermi_level_with_spin_orbit_per_eV_per_atom": 0.41, "dimensions_of_bonding": 3, "is_polar": false, "nearest_neighbours_Å": {"V–Cr": 2.54, "V–Ir": 2.54, "Cu–Al": 2.55, "Ir–Al": 2.55}, "neighbours": {"V": "2 Cr at 2.54 Å, 4 Ir (2 at 2.54 and 2 at 2.63 Å), 2 Cu at 2.63 Å and 6 Al (4 at 2.97, 1 at 3.00 and 1 at 3.04 Å)", "Cr": "4 V at 2.54 Å, 4 Al at 2.62 Å and 6 Ir (4 at 2.96 and 2 at 3.02 Å)", "Ir1": "4 V at 2.54 Å, 4 Al at 2.62 Å, 4 Cr at 2.96 Å and 2 Cu at 3.02 Å", "Ir2": "4 Al at 2.55 Å, 4 V at 2.63 Å, 4 Cu at 2.96 Å and 2 Cr at 3.02 Å", "Cu": "4 Al at 2.55 Å, 4 V at 2.63 Å and 6 Ir (4 at 2.96 and 2 at 3.02 Å)", "Al": "4 Ir (2 at 2.55 and 2 at 2.62 Å), 2 Cu at 2.55 Å, 2 Cr at 2.62 Å and 6 V (4 at 2.97, 1 at 3.00 and 1 at 3.04 Å)"}, "lowest_mixture_of_other_formulas": [{"formula": "V3Ir", "space_group": "Pm-3n", "share_of_atoms": 0.333, "formation_energy_eV_per_atom": -0.563, "structure_is_from": "the Materials Project"}, {"formula": "IrCuAl2", "space_group": "Cmme", "share_of_atoms": 0.292, "formation_energy_eV_per_atom": -0.723, "structure_is_from": "the Materials Project"}, {"formula": "IrAl", "space_group": "Pm-3m", "share_of_atoms": 0.188, "formation_energy_eV_per_atom": -1.037, "structure_is_from": "the Materials Project"}, {"formula": "Cr", "share_of_atoms": 0.125}, {"formula": "Cu5Al", "space_group": "P-62m", "share_of_atoms": 0.062, "formation_energy_eV_per_atom": -0.137, "structure_is_from": "Alexandria"}], "energy_above_that_mixture_meV_per_atom": 62}, "notes_on_the_results": {"notes": ["The formation energy is relative to bcc V, antiferromagnetic bcc Cr, fcc Ir, fcc Cu and fcc Al."]}, "run_times": {"relaxation_and_ground_state": ["The learned potential PET-OMat, first guess at the structure, which DFT may not use (8 atoms): 12 s on 4 vCPUs (AMD EPYC).", "r²SCAN single point, 2 runs (8 atoms, spin-polarised): 21 s (96 k-points) and 2.8 min (256 k-points, light settings) on 4 vCPUs (AMD EPYC).", "r²SCAN relaxation, 3 runs (spin-polarised): from 11 s (8 atoms, 384 k-points, 5 steps) to 42 s (16 atoms, 392 k-points, 4 steps) on 16 vCPUs (AMD EPYC), summing to 89 s.", "r²SCAN single point, 13 runs: from 15 s (8 atoms, 300 k-points, spin-polarised, light settings) to 45 s (16 atoms, 144 k-points, spin-polarised, light settings) on 4 vCPUs, summing to 6.0 min.", "r²SCAN single point, 7 runs (16 atoms, spin-polarised): from 15 s (144 k-points, light settings) to 39 s (392 k-points) on 16 vCPUs (AMD EPYC), summing to 2.8 min.", "r²SCAN single point with band energies (16 atoms, 392 k-points, bands at 121 k-points, spin-polarised): 45 s on 16 vCPUs (AMD EPYC).", "r²SCAN single point with density of states (16 atoms, 147 k-points, 1,176-point k-mesh for the density of states, spin-polarised): 30 s on 16 vCPUs (AMD EPYC).", "r²SCAN+SOC single point with density of states (16 atoms, 147 k-points, 1,176-point k-mesh for the density of states): 69 s on 16 vCPUs (AMD EPYC).", "Together these used 2.4 vCPU-hours."]}}